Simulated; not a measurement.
{"material": "amorphous B₅₂Mg₂₀Ca₁₄Zr₁₄ oxide", "family": "silicate glasses and oxynitrides", "design": {"base": "B", "second": "Ca", "second_percent": 14, "third": "Mg", "third_percent": 20, "fourth": "Zr", "fourth_percent": 14, "nitrogen": 0}, "nominal_atomic_percent": {"B": 21.67, "Ca": 5.83, "Mg": 8.33, "O": 58.33, "Zr": 5.83}, "method": "One cell of this glass, which learned potentials quenched from the melt and DFT then relaxed. One cell's values scatter about the glass's. Springs kept the hot anions from pairing. So fast a quench leaves more disorder than a real glass has, and the composition may really crystallise or unmix. VASP then calculated the cells in r²SCAN+rVV10 at one k-point, without spin. A cell counts as relaxed if no force is over 0.15 eV/Å. A learned potential proposes how the ions follow a strain or a field, and directions in which it slides are pinned. That can leave one cell's modulus a fifth too high. The moduli are Voigt's averages, an upper bound. Neighbours are counted within 1.32 times the cation's usual distance to its three nearest anions, and their means are over the cations. The mean bond length averages each kind of bond's median. The formation energy is from the elements' crystals and molecules, whose runs had their own cutoff and k-meshes, with no correction. The electrons' responses are plain r²SCAN's. The spectrum is of independent electrons on a finer mesh, with the empty bands raised by HSE06's shift. Tauc's line is fitted where α is 30,000 to 200,000 per cm, and no gap is given where it ends well below the cells' lowest transitions. The index is at 633 nm, from ε∞ in a finite field, with that spectrum's dispersion.", "check_against_measurements": {"summary": "Against measurements on dense films and bulk glasses of oxides and oxynitrides, this method's mean error, and its root-mean-square error in a change, were: density 1% low and 5% (45 cases); Young's modulus 18% low and 21% (29 cases); index 1% high and 3% (34 cases); dielectric constant κ 3% low and 37% (76 cases); Tauc gap 13% low and 23% (31 cases, and 1 with no value). Over amorphous materials of all sorts, they were 1% high and 2% for 50 bond lengths, and 1% high and 13% for 53 coordination numbers. No formation energy or thermal conductivity was compared.", "properties": {"density": {"bar": "met", "least_change_taken_as_resolved": "12%"}, "Young's modulus": {"bar": "missed, with an error in a change of 21% (23% among films), against a bar of 11% and 64% for predicting no change", "least_change_taken_as_resolved": "26%"}, "refractive index": {"bar": "missed, with an error in a change of 4.1% among films, against a bar of 3.5% and 19% for predicting no change", "least_change_taken_as_resolved": "7%"}, "dielectric constant κ": {"bar": "missed, with an error in a change of 37% (45% among films), against a bar of 15% and 90% for predicting no change", "least_change_taken_as_resolved": "57%"}, "Tauc gap": {"bar": "missed, with an error in a change of 23%, against a bar of 9% and 39% for predicting no change", "least_change_taken_as_resolved": "26%"}, "mean bond length": {"bar": "missed, with an error in a change of 2.7% among films, against a bar of 2% and 22% for predicting no change", "least_change_taken_as_resolved": "4%"}, "mean coordination number": {"bar": "missed, with an error in a change of 13% (15% among films), against a bar of 10% and 69% for predicting no change", "least_change_taken_as_resolved": "17%"}}}, "atoms_in_the_cell": {"B": 22, "Ca": 6, "Mg": 8, "O": 59, "Zr": 6}, "density_g_per_cm3": 3.078, "youngs_modulus_gpa": 47.562, "mean_coordination": 4.429, "mean_bond_length_angstrom": 1.895, "formation_energy_ev_per_atom": -2.937, "static_dielectric_constant": 10.037, "refractive_index": 1.703, "tauc_gap_ev": 5.622, "bulk_modulus_gpa": 64.534, "shear_modulus_gpa": 17.268, "electronic_dielectric_constant": 2.846, "hse06_gap_between_levels_at_gamma_ev": 5.444, "failures": [], "structure_from_the_learned_potential": {"cubic_cell_side_angstrom": 10.567, "positions_angstrom": {"B": [[5.988, 8.741, 0.298], [8.241, 5.837, 2.383], [9.626, 7.914, 10.484], [6.382, 6.2, 7.15], [5.394, 0.462, 7.861], [2.165, 4.116, 9.059], [8.518, 2.729, 8.218], [0.222, 5.897, 6.193], [4.353, 2.007, 1.601], [5.647, 0.585, 3.072], [4.683, 9.811, 5.902], [5.807, 4.182, 5.704], [3.805, 7.772, 5.146], [5.261, 4.202, 1.092], [1.868, 7.823, 0.966], [10.287, 8.272, 7.001], [10.228, 10.143, 3.737], [2.89, 8.925, 9.547], [1.378, 1.083, 4.607], [9.792, 1.67, 0.804], [2.517, 5.05, 2.439], [5.592, 8.978, 3.907]], "Ca": [[0.289, 7.255, 3.029], [10.438, 5.092, 0.076], [7.909, 7.569, 5.134], [5.287, 3.633, 8.548], [7.375, 2.809, 3.155], [0.511, 2.693, 7.134]], "Mg": [[2.261, 10.244, 6.953], [8.372, 4.366, 5.568], [2.861, 4.839, 5.364], [2.382, 6.879, 7.6], [7.375, 8.676, 8.07], [7.095, 6.35, 9.968], [3.208, 5.868, 0.231], [3.543, 9.733, 1.56]], "O": [[1.349, 2.048, 3.641], [6.337, 8.144, 9.723], [3.294, 1.242, 1.337], [5.133, 1.812, 2.711], [9.184, 8.402, 1.156], [2.079, 4.255, 1.417], [9.911, 2.942, 1.287], [5.178, 1.242, 8.948], [6.617, 3.264, 5.157], [2.452, 5.449, 8.994], [3.586, 5.907, 2.304], [8.968, 8.193, 6.994], [4.732, 7.735, 4.1], [6.966, 0.573, 3.299], [0.383, 9.459, 7.196], [9.551, 5.449, 2.271], [3.16, 3.165, 9.017], [8.471, 9.789, 9.302], [3.534, 9.076, 5.615], [3.009, 10.137, 10.167], [4.843, 10.033, 3.125], [0.151, 8.596, 9.933], [2.845, 8.685, 8.238], [6.474, 10.024, 0.646], [8.525, 1.082, 0.755], [6.541, 5.391, 5.989], [2.816, 7.837, 10.449], [1.926, 8.698, 1.981], [4.429, 0.16, 6.905], [0.557, 7.128, 6.854], [0.941, 3.549, 9.306], [7.401, 2.822, 9.038], [5.156, 5.245, 0.216], [9.513, 8.951, 3.849], [1.793, 5.019, 3.64], [7.433, 6.212, 1.32], [9.353, 3.288, 4.23], [6.354, 7.513, 6.899], [7.543, 5.882, 3.565], [6.762, 8.483, 3.247], [1.146, 4.892, 6.395], [1.51, 0.871, 8.417], [6.636, 10.503, 7.751], [9.668, 0.472, 2.886], [5.134, 8.104, 1.199], [9.104, 6.811, 9.881], [1.178, 6.665, 1.02], [1.862, 1.319, 5.833], [4.774, 2.961, 0.687], [9.213, 1.527, 8.44], [5.791, 4.374, 2.32], [0.837, 10.363, 4.389], [3.223, 6.738, 5.732], [8.946, 3.603, 7.303], [6.409, 5.571, 8.338], [4.516, 4.087, 6.116], [0.316, 1.046, 0.19], [9.712, 5.899, 5.396], [5.815, 9.605, 5.213]], "Zr": [[7.275, 0.786, 9.602], [5.671, 6.506, 2.434], [10.355, 10.311, 8.998], [2.256, 1.611, 10.057], [8.187, 9.818, 2.176], [0.241, 3.565, 3.048]]}}, "structure_relaxed_by_dft": {"cubic_cell_side_angstrom": 10.53, "positions_angstrom": {"B": [[5.966, 8.706, 0.272], [8.227, 5.796, 2.356], [9.57, 7.87, 10.423], [6.331, 6.22, 7.082], [5.335, 0.501, 7.85], [2.147, 4.119, 8.971], [8.489, 2.756, 8.244], [0.226, 5.872, 6.178], [4.25, 2.006, 1.644], [5.615, 0.599, 3.05], [4.651, 9.811, 5.876], [5.815, 4.169, 5.663], [3.785, 7.742, 5.137], [5.205, 4.168, 1.036], [1.826, 7.801, 0.973], [10.233, 8.249, 6.984], [10.242, 10.073, 3.717], [2.904, 8.908, 9.53], [1.408, 1.06, 4.595], [9.797, 1.647, 0.819], [2.525, 5.004, 2.438], [5.569, 8.954, 3.887]], "Ca": [[0.377, 7.152, 3.13], [10.4, 5.053, 0.086], [7.894, 7.515, 5.087], [5.273, 3.659, 8.526], [7.385, 2.81, 3.127], [0.486, 2.664, 7.119]], "Mg": [[2.243, 10.198, 6.941], [8.362, 4.345, 5.559], [2.848, 4.798, 5.388], [2.374, 6.881, 7.594], [7.325, 8.678, 7.993], [7.078, 6.321, 9.905], [3.189, 5.872, 0.223], [3.46, 9.734, 1.598]], "O": [[1.397, 2.027, 3.628], [6.325, 8.119, 9.656], [3.197, 1.222, 1.41], [5.091, 1.834, 2.713], [9.075, 8.372, 1.099], [2.065, 4.205, 1.428], [9.849, 2.919, 1.322], [5.11, 1.27, 8.949], [6.631, 3.247, 5.129], [2.425, 5.457, 8.966], [3.608, 5.848, 2.289], [8.914, 8.143, 6.945], [4.715, 7.704, 4.09], [6.942, 0.59, 3.243], [0.353, 9.443, 7.201], [9.544, 5.414, 2.279], [3.131, 3.17, 8.803], [8.444, 9.752, 9.223], [3.507, 9.052, 5.596], [3.043, 10.114, 10.155], [4.817, 9.997, 3.089], [0.156, 8.559, 9.921], [2.852, 8.671, 8.215], [6.431, 10.0, 0.628], [8.545, 1.019, 0.745], [6.541, 5.393, 5.934], [2.787, 7.816, 10.427], [1.871, 8.677, 1.995], [4.382, 0.197, 6.88], [0.557, 7.109, 6.836], [0.948, 3.531, 9.298], [7.379, 2.837, 9.087], [5.11, 5.183, 0.125], [9.521, 8.874, 3.813], [1.801, 5.004, 3.646], [7.419, 6.155, 1.285], [9.365, 3.239, 4.273], [6.286, 7.532, 6.817], [7.515, 5.835, 3.535], [6.747, 8.451, 3.24], [1.132, 4.851, 6.399], [1.532, 0.862, 8.408], [6.588, 10.512, 7.736], [9.663, 0.464, 2.899], [5.139, 8.037, 1.177], [9.084, 6.754, 9.811], [1.182, 6.612, 1.053], [1.849, 1.306, 5.837], [4.603, 2.949, 0.685], [9.204, 1.558, 8.445], [5.807, 4.334, 2.231], [0.893, 10.287, 4.366], [3.197, 6.706, 5.723], [8.896, 3.633, 7.319], [6.351, 5.594, 8.272], [4.525, 4.077, 6.081], [0.377, 1.064, 0.212], [9.703, 5.879, 5.34], [5.782, 9.61, 5.184]], "Zr": [[7.238, 0.773, 9.596], [5.664, 6.476, 2.426], [10.337, 10.302, 9.028], [2.338, 1.644, 9.998], [8.171, 9.775, 2.181], [0.263, 3.53, 3.058]]}}, "run_times": ["melt and quench on the learned potential PET-MAD-S 1.6 (with VASP's single points, to correct its pressure), 6 runs (101 to 103 atoms): 3,560 to 3,799 s each on 4 vCPUs (Intel Xeon).", "r²SCAN+rVV10 relaxation in VASP, 6 runs (101 to 103 atoms): 378 to 1,319 s each on 16 vCPUs (AMD EPYC, Intel Xeon).", "r²SCAN response to a field in VASP, 4 runs (101 to 103 atoms): 827 to 1,421 s each on 16 vCPUs (AMD EPYC, Intel Xeon).", "r²SCAN+rVV10 force constants in VASP, 4 runs (101 to 103 atoms): 491 to 785 s each on 16 vCPUs (AMD EPYC, Intel Xeon).", "r²SCAN+rVV10 elastic constants in VASP, 6 runs (101 to 103 atoms): 594 to 1,136 s each on 16 vCPUs (AMD EPYC, Intel Xeon).", "HSE06 levels in VASP, 4 runs (101 to 103 atoms): 121 to 216 s each on 16 vCPUs (AMD EPYC, Intel Xeon).", "r²SCAN optical spectrum in VASP, 4 runs (101 to 103 atoms): 336 to 718 s each on 16 vCPUs (AMD EPYC, Intel Xeon)."]}